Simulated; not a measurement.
{"formula": "HfNb2Fe", "space_group": "Cmcm", "property": "electric field gradients and quadrupole couplings", "method": {"name": "r²SCAN", "program": "dft", "known_error": "In our tests on 74 crystals, none a known magnet or with a U, 83 quadrupole couplings lay typically 10% from the measured ones, but small ones can be far off, and in four salts with nearly degenerate d orbitals Fe's Mössbauer splittings were mostly 1.6 to 3 times too large."}, "notes": ["The gradients are for atoms at rest. Vzz is the tensor's principal value of largest size. A coupling is the size of eQVzz/h, for the isotope's tabulated quadrupole moment Q (Stone, IAEA, INDC(NDS)-0833, 2021).", "Spin–orbit coupling is left out, which can move the gradients at and beside Hf. In our tests it moved some heavy elements' by next to nothing, and Bi's in Bi₂Se₃ by over half.", "The gradients are those of the magnetic state, whose order, uneven filling of the orbitals or slight distortion can give a site a gradient or an asymmetry that the structure's symmetry forbids. Where it makes a site's atoms differ, the largest is given. An NQR line leaves out the hyperfine field of that order, which would split it.", "The remaining notes are on the crystal's structure and ground state.", "r²SCAN puts the magnetic metals Cr, Fe and Co too low in energy beside many of their compounds, so one that has been made can seem unstable, most of all where that element is among its competing phases.", "r²SCAN can give a metal moments that are too large, or that the real one lacks, and can choose the wrong order."], "caution": "Some of these results are doubtful; see the notes after them.", "values": {"sites": {"Hf": {"Vzz_1e21_V_per_m2": -7.12, "asymmetry": 0.16, "isotope": "177Hf", "quadrupole_coupling_size_MHz": 581, "highest_NQR_line_MHz": 124}, "Nb": {"Vzz_1e21_V_per_m2": 2.79, "asymmetry": 0.62, "Vzz_axis": "at 53° to its shortest bond (to Fe)", "isotope": "93Nb", "quadrupole_coupling_size_MHz": 21.6, "highest_NQR_line_MHz": 3.48}, "Fe": {"Vzz_1e21_V_per_m2": 5.43, "asymmetry": 0.32}}}, "structure": {"cell": {"a": 3.116, "b": 10.126, "c": 8.792}, "sites": [["Hf", "4c", 0, 0.0827, 0.25], ["Nb", "8f", 0, 0.3666, 0.0497], ["Fe", "4c", 0, 0.7936, 0.25]], "relaxed_in": "r²SCAN", "starting_structure": "a calculated one from the Alexandria database"}, "ground_state": {"method": "r²SCAN", "program": "dft", "energy_above_hull_meV_per_atom": 149, "magnetic_order": "ferromagnetic", "kind_of_order_is_decided_in_this_method": false}, "notes_on_the_results": {"notes": ["By Löwdin's projections, Nb's d orbitals hold 4.38 electrons, and dxy + dx²−y² − (dxz + dyz)/2 − dz² is −0.08, with z along the axis of Vzz. These counts move charge from anions to cations, so they compare only between sites with like neighbours, and to about 0.03 electron. A positive imbalance makes Vzz more positive, but uneven p orbitals, which aren't counted, often outweigh it.", "At Hf and Fe, a coarser mesh of k-points may change the gradient by up to a quarter, or by 0.04 × 10²¹ V/m² where it is small.", "The remaining notes are on the crystal's structure and ground state.", "The magnetic order is undecided, since the lowest states are too close to rank with confidence."]}, "run_times": {"this_property": ["r²SCAN single point with electric field gradients, 2 runs (8 atoms, spin-polarised): 45 s (1,280 k-points) and 2.3 min (3,024 k-points) on 16 vCPUs (AMD EPYC).", "r²SCAN single point (8 atoms, 648 k-points, spin-polarised): 40 s on 16 vCPUs (AMD EPYC).", "Together these used 60 vCPU-minutes."]}}